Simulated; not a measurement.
{"formula": "HfTaCAs", "space_group": "P6_3mc", "property": "electric field gradients and quadrupole couplings", "method": {"name": "r²SCAN", "program": "dft", "known_error": "In our tests on 74 crystals, 83 quadrupole couplings of various elements lay typically 10% from the measured ones, and within 25% four times in five, though small ones can be far off."}, "notes": ["The gradients are for atoms at rest. Vzz is the tensor's principal value of largest size. A coupling is the size of eQVzz/h, for the isotope's tabulated quadrupole moment Q (Stone, IAEA, INDC(NDS)-0833, 2021).", "Spin–orbit coupling is left out, which can move the gradients at and beside Hf and Ta. In our tests it moved some heavy elements' by next to nothing, and Bi's in Bi₂Se₃ by over half."], "caution": "Some of these results are doubtful; see the notes after them.", "structure": {"cell": {"a": 3.365, "c": 12.13}, "sites": [["Hf", "2b", "1/3", "2/3", 0], ["Ta", "2b", "1/3", "2/3", 0.3057], ["C", "2a", 0, 0, 0.3995], ["As", "2b", "1/3", "2/3", 0.659]], "relaxed_in": "r²SCAN", "starting_structure": "a calculated one from the Open Quantum Materials Database"}, "values": {"sites": {"Hf": {"Vzz_1e21_V_per_m2": 3.49, "asymmetry": 0.0, "isotope": "177Hf", "quadrupole_coupling_size_MHz": 284, "highest_NQR_line_MHz": 60.9}, "Ta": {"Vzz_1e21_V_per_m2": -5.58, "asymmetry": 0.0, "isotope": "181Ta", "quadrupole_coupling_size_MHz": 428, "highest_NQR_line_MHz": 91.7}, "C": {"Vzz_1e21_V_per_m2": 0.08, "asymmetry": 0.0}, "As": {"Vzz_1e21_V_per_m2": -2.27, "asymmetry": 0.0, "Vzz_axis": "along c", "isotope": "75As", "quadrupole_coupling_size_MHz": 17.1, "highest_NQR_line_MHz": 8.54}}}, "ground_state": {"method": "r²SCAN", "program": "dft", "energy_above_hull_meV_per_atom": 0, "magnetic_order": "none"}, "notes_on_the_results": {"notes": ["By Löwdin's projections, As's p orbital along the axis of Vzz holds 1.31 electrons, and the two across it 1.24 each on average. These counts move charge from anions to cations, so they compare only between sites with like neighbours, and to about 0.03 electron. In our tests an imbalance of under 0.2 electron followed the gradient poorly.", "At Hf, Ta and C, a coarser mesh of k-points may change the gradient by up to a quarter, or by 0.04 × 10²¹ V/m² where it is small.", "The remaining notes are on the crystal's structure and ground state.", "Spin–orbit coupling takes the ground state's density of states at the Fermi level from 0.16 to 0.12 per eV per atom."]}, "run_times": {"this_property": ["r²SCAN single point with electric field gradients (8 atoms, 4,032 k-points): 21 s on 16 vCPUs (AMD EPYC).", "r²SCAN single point with electric field gradients (8 atoms, 2,166 k-points): 45 s on 4 vCPUs (AMD EPYC).", "r²SCAN single point (8 atoms, 900 k-points): 37 s on 4 vCPUs (AMD EPYC).", "Together these used 11 vCPU-minutes."]}}